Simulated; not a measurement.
{"formula": "Fr2RbPdF6", "space_group": "I4/mmm", "property": "band gap", "method": {"name": "HSE06, without phonons or spin–orbit coupling", "program": "dft", "known_error": "In our one test on a magnet of a 4d or 5d metal HSE06's gap was about 2 eV wider than the measured one, and in 44 magnetic insulators of 3d metals it missed by 0.7 eV on average."}, "notes": ["Whether the gap is direct is judged in the zone of the magnetic cell, which is twice as large as the crystal's primitive cell and folds its bands.", "Excitations within a partly filled d shell can absorb light far below this gap.", "Spin–orbit coupling, which is left out, may change this gap.", "The remaining notes are on the crystal's structure and ground state.", "Nearly all the compounds of Fr from which the hull is built are copies of like elements' compounds, so a missing competing phase is likelier than usual.", "r²SCAN can choose the wrong magnetic order, or give one to a crystal that really has none."], "values": {"band_gap_eV": 2.93, "gap_type": "direct", "least_direct_gap_eV": 2.93, "band_gap_with_spin_orbit_eV": null, "sizes_of_the_largest_moments_within_atomic_spheres_μB": {"Pd": 0.62, "F": 0.12}}, "structure": {"cell": {"a": 6.55, "c": 9.706}, "sites": [["Fr", "4d", 0, 0.5, 0.25], ["Rb", "2a", 0, 0, 0], ["Pd", "2b", 0, 0, 0.5], ["F", "4e", 0, 0, 0.2746], ["F", "8h", 0.2877, 0.2877, 0]], "relaxed_in": "r²SCAN", "starting_structure": "a guess, made by putting other elements into another crystal's structure, with its cell estimated from like compounds, by learned potentials and a fit to DFT's volumes"}, "ground_state": {"method": "r²SCAN", "program": "dft", "energy_above_hull_meV_per_atom": 0, "band_gap_eV": 1.16, "band_gap_with_spin_orbit_eV": 1.16, "magnetic_order": "antiferromagnetic"}, "notes_on_the_results": {"notes": ["HSE06 with spin–orbit coupling isn't set up here for magnets. The change that the coupling makes in r²SCAN would leave a gap of 2.92 eV, but what it does to this partly filled shell there needn't hold in HSE06."]}, "run_times": {"this_property": ["HSE06 single point with band energies (20 atoms, 15 k-points, bands at 4 k-points, spin-polarised): 44 s on 32 vCPUs (Intel Xeon)."]}}